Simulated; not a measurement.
{"formula": "Sr3PdSn3Bi2", "space_group": "P-62m", "property": "relaxed structure and formation energy", "method": {"name": "r²SCAN+rVV10", "program": "dft"}, "notes": ["A learned potential took the relaxation's first steps, and DFT finished it. No distortion of lower symmetry was looked for, except any that an order of spins or orbitals brings, so the crystal may be unstable against one.", "The values with spin–orbit coupling rest on a further run, with no atom moved. All the others leave it out.", "The hull is built from a list of measured and predicted phases of these elements, in the same method. Most of those were relaxed by a learned potential and then loosely by DFT, which in a few left the potential's cell as it was.", "In our tests the cohesive energies of 22 transition metals missed by 0.4 eV per atom on average, and a compound carries its elements' errors in proportion.", "Without spin–orbit coupling, which lowers free atoms of Tl, Pb, Bi and Po, the cohesive energy is too high.", "The states at the Fermi level are averaged over about 0.1 eV.", "Our list of phases has no other structure of this formula, so none was compared."], "caution": "Some of these results are doubtful; see the notes after them.", "values": {"formation_energy_eV_per_atom": -0.734, "energy_above_hull_meV_per_atom": 63, "cohesive_energy_eV_per_atom": 3.6, "band_gap_eV": 0.0, "states_at_fermi_level_per_eV_per_atom": 0.43, "unenhanced_sommerfeld_coefficient_mJ_per_K2_per_mol_of_atoms": 1.02, "density_g_per_cm3": 7.1, "volume_Å3_per_atom": 29.71, "magnetic_order": "none", "formation_energy_with_spin_orbit_eV_per_atom": -0.734, "band_gap_with_spin_orbit_eV": 0.0, "states_at_fermi_level_with_spin_orbit_per_eV_per_atom": 0.44, "dimensions_of_bonding": 3, "is_polar": false, "nearest_neighbours_Å": {"Pd–Sn": 2.91, "Sr–Pd": 3.21, "Sn–Bi": 3.31}, "neighbours": {"Sr": "1 Pd at 3.21 Å, 4 Bi at 3.41 Å and 6 Sn (4 at 3.61 and 2 at 3.94 Å)", "Pd": "6 Sn at 2.91 Å and 3 Sr at 3.21 Å", "Sn": "2 Pd at 2.91 Å, 2 Sn at 3.12 Å, 2 Bi at 3.31 Å and 6 Sr (4 at 3.61 and 2 at 3.94 Å)", "Bi": "3 Sn at 3.31 Å and 6 Sr at 3.41 Å"}, "lowest_mixture_of_other_formulas": [{"formula": "SrPdSn3", "space_group": "I4mm", "share_of_atoms": 0.556, "formation_energy_eV_per_atom": -0.619, "structure_is_from": "the Materials Project"}, {"formula": "Sr11Bi10", "space_group": "I4/mmm", "share_of_atoms": 0.359, "formation_energy_eV_per_atom": -1.06, "structure_is_from": "the Materials Project"}, {"formula": "Sr2Bi3", "space_group": "Pnna", "share_of_atoms": 0.086, "formation_energy_eV_per_atom": -0.855, "structure_is_from": "the Materials Project"}], "energy_above_that_mixture_meV_per_atom": 63}, "structure": {"cell": {"a": 8.22, "c": 4.571}, "sites": [["Sr", "3f", 0.3907, 0, 0], ["Pd", "1a", 0, 0, 0], ["Sn", "3g", 0.7805, 0, 0.5], ["Bi", "2d", "1/3", "2/3", 0.5]], "relaxed_in": "r²SCAN+rVV10", "before_relaxation": {"source": "a calculated one from the Alexandria database", "space_group": "P-62m", "cell": {"a": 8.295, "c": 4.636}, "sites": [["Sr", "3f", 0.39, 0, 0], ["Pd", "1a", 0, 0, 0], ["Sn", "3g", 0.7794, 0, 0.5], ["Bi", "2d", "1/3", "2/3", 0.5]]}}, "notes_on_the_results": {"notes": ["In a separate calculation of its elastic constants at 0 K, a strain lowered the structure's energy, so it came out mechanically unstable. These values are for it undistorted.", "The formation energy is relative to fcc Sr (ferromagnetic in r²SCAN+rVV10, unlike the real metal; the moments lower that metal by about 8 meV per Sr atom), fcc Pd (ferromagnetic in r²SCAN+rVV10, unlike the real metal; the moments lower that metal by about 10 meV per Pd atom), grey Sn and rhombohedral Bi.", "No moments survive from a start with parallel spins."], "on_the_method": {"known_error": "On compounds with a large volume per atom in our tests, it missed measured formation enthalpies by 0.06 eV per atom and volumes by 1.7% on average. Its competing phases and elements may have used any of our builds. Put on one zero, their energies agreed within 0.13 meV per atom in nine of ten, but about one magnetic run in fifty ended in another state."}}, "run_times": {"relaxation_and_ground_state": ["The learned potential PET-MAD, first guess at the structure, which DFT may not use (9 atoms): 9 s on 4 vCPUs (AMD EPYC).", "r²SCAN+rVV10 single point, 4 runs (9 atoms): from 14 s (200 k-points, light settings) to 27 s (396 k-points) on 4 vCPUs (AMD EPYC), summing to 80 s.", "r²SCAN+rVV10 relaxation, 2 runs (9 atoms, 4 steps): 12 s (200 k-points) and 17 s (396 k-points) on 16 vCPUs (AMD EPYC).", "r²SCAN+rVV10 single point with band energies (9 atoms, 225 k-points, bands at 98 k-points): 21 s on 16 vCPUs (AMD EPYC).", "r²SCAN+rVV10 single point with density of states (9 atoms, 112 k-points, 896-point k-mesh for the density of states): 9 s on 16 vCPUs (AMD EPYC).", "r²SCAN+rVV10+SOC single point with density of states (9 atoms, 112 k-points, 896-point k-mesh for the density of states): 34 s on 16 vCPUs (AMD EPYC).", "Together these used 31 vCPU-minutes."]}}